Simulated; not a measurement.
{"title": "NH₂N(CH₃)₂(g) → NH₂* + N(CH₃)₂*, at two bonded surface atoms (bare Al and bare N) on AlN(10-10)", "sort": "dissociative adsorption", "process": "epitaxy on AlN from the vapour, or its doping, pretreatment or contamination", "equation": "NH₂N(CH₃)₂(g) → NH₂* + N(CH₃)₂*", "surface": "AlN(10-10): the unreconstructed m-plane. It is clean. The site is two bonded surface atoms (Al and N), which are bare. In the equation, * marks a group on the surface.", "molecules": ["1,1-dimethylhydrazine"], "series": [{"series": "dissociative adsorption, as the reaction changes (crystal: AlN; face: (10-10); cover of the other sites: none; at two bonded surface atoms (bare Al and bare N))", "what_changes": "the reaction", "here": "NH₂N(CH₃)₂(g) → NH₂* + N(CH₃)₂*"}, {"series": "dissociative adsorption, as the crystal changes (reaction: NH₂N(CH₃)₂(g) → NH₂* + N(CH₃)₂*; face: (10-10); cover of the other sites: none; site: two bonded surface atoms)", "what_changes": "the crystal", "here": "AlN, at two bonded surface atoms (bare Al and bare N)"}, {"series": "dissociative adsorption, as the face changes (reaction: NH₂N(CH₃)₂(g) → NH₂* + N(CH₃)₂*; crystal: AlN; cover of the other sites: none)", "what_changes": "the face", "here": "(10-10), at two bonded surface atoms (bare Al and bare N)"}, {"series": "dissociative adsorption, as the site changes (reaction: NH₂N(CH₃)₂(g) → NH₂* + N(CH₃)₂*; crystal: AlN; face: (10-10); cover of the other sites: none)", "what_changes": "the site", "here": "at two bonded surface atoms (bare Al and bare N)"}], "method": {"slab": "The slab has 6 atomic layers, and was built at the bulk's r²SCAN+rVV10 lattice constants. Its lowest two layers are held, as is the underside's ending of H. The top's reconstruction and cover were chosen, and weren't tested against others. For this record DFT relaxed all but the 48 held atoms of the slab's 112 (Al₄₈N₄₈H₁₆), in a periodic cell of 12.42 by 9.95 Å at 90° (1.23 nm²) that is 25 Å high. Any DFT that went into making the slab beforehand, as for its lattice constants, was done in our DFT code, another plane-wave PAW code.", "dft": "Plane-wave PAW DFT in VASP 6.6.1, with a cutoff of 500 eV, a 2×2 mesh of k-points shifted from Γ by 0.5 and 0.5 of a step, Gaussian smearing of 0.02 eV and a dipole correction. Each gas is one molecule in a box, at the same cutoff. The PAW datasets are VASP's Al, C_GW_new, H_GW and N_GW_new, whose projectors are applied in real space on slabs. Structures were converged on r²SCAN+rVV10's own forces, to 0.03 eV/Å unless a doubt says otherwise, by our optimiser, in which a learned potential only chooses the next point. Each energy is then a single point from a fresh start, with its total moment held at a whole number. Where a closed shell on a slab had orbitals that polarise easily, or a narrow gap, a start with opposed moments was tried too, and a triplet if that won, if the gap was narrow or, in r²SCAN+rVV10, if one atom had filled and empty levels close together. A molecule with a small gap was tried at other total moments. Other methods began from r²SCAN+rVV10's moments, and on a slab kept an open shell's total. The lowest state is given, and that search can miss a lower one. The values in HSE06-D3(BJ), rev-vdW-DF2 and RPBE are such single points on r²SCAN+rVV10's structures, and not those methods' own minima or saddles. RPBE has no dispersion term, so can put a state that dispersion binds, as it does a large adsorbed molecule, far too high. Short launches in RPBE start each run, seed its spins, and print the charges of r²SCAN+rVV10's orbitals, which they then hold still. Their energies and forces, of which VASP can warn, aren't used.", "search": "Paths were searched with the potential PET-MAD (PET-MAD-S 1.6, learned from r²SCAN without spin), with D3(BJ) added. From 2 choices of reacting atoms it relaxed 106 poses with the bonds half made, tried to climb from 18 of them to saddles, and drove the bonds from 10 other starts, and found 13 paths, repeats included. The choices were of these sorts: NH₂ goes to the Al atom and N(CH₃)₂ to the N atom; NH₂ goes to the N atom and N(CH₃)₂ to the Al atom. 4 of the lowest paths were then tried in DFT. The record gives one that runs downhill from the gas if there is one, and otherwise the lowest, preferring those without side reactions. Each saddle has a negative curvature in DFT, and was followed down on both sides. A lower path, or another reaction altogether, may exist. Any barrier between the gas and the path's start wasn't searched for in DFT.", "zero_point_terms": "They are harmonic, from the vibrations of 18 atoms at and around the reacting bonds, with all the others held. Each is for r²SCAN+rVV10's own states, and needn't suit a method whose value is between others. DFT's are from central differences of 0.03 Å, which soften the turning of an X–H, so that a free H₂'s or HF's reads up to about 200i cm⁻¹. "}, "known_errors": ["This sort of step missed our check against measurements. Against 3 measured activation energies of hydrides' and HCl's sticking on Si(001) and Ge(001), with zero-point terms added and the lowest of our mechanisms for each, r²SCAN+rVV10 was off by 0.33 eV on average (98% of their mean size), and too low in each. On the same structures the error was 0.26 eV (77%) in HSE06-D3(BJ), 0.21 eV (62%) in rev-vdW-DF2, 0.19 eV (57%) in RPBE. An apparent activation energy of sticking is only a rough measure of the saddle's energy from the gas. These checks, and any counts of repeated searches, are from calculations in our DFT code, another code. On our DFT code's structures for 81 cases, VASP's barriers and energies differed from that code's by a mean 0.016 eV in r²SCAN+rVV10 (1.4% of their mean size), by 0.009 eV or less in HSE06-D3(BJ) and RPBE (under 1%), and by 0.031 eV in rev-vdW-DF2 (3%). In the 38 quickest of 64 cases that were repeated whole, r²SCAN+rVV10's values differed by a median 0.013 eV (1%). But three of those searches ended with another path or site, and had values up to fourfold, or 1.5 eV, apart.", "In 94 random steps of this kind, a second search with two to four times the tries found a path more than 0.1 eV lower, or one with no barrier, in 6, where barriers averaged 1.0 eV. Six slower ones hadn't ended, and neither search can find a mechanism that wasn't among its routes.", "In our DFT code, a finer k-mesh moved barriers and reaction energies by under 0.01 eV on average (under 1%), and by 0.17 eV at most.", "Energies are electronic ones, extrapolated to no smearing, with no zero-point, thermal or entropy terms and no spin–orbit coupling. They hold for this slab and coverage, and the slab's size wasn't varied for this case."], "doubts": ["Some of these results are doubtful; see the notes after them."], "reacting_bonds": {"site_and_mechanism": "NH₂ goes to the N atom and N(CH₃)₂ to the Al atom", "bonds_to_form": ["N113–N6", "N114–Al2"], "bonds_to_break": ["N113–N114"]}, "outcome": "One saddle was found on the path.", "values": [{"quantity": "barrier", "definition": "The energy of the saddle less that of the adsorbed complex. The path itself starts 0.33 eV above the latter, and no barrier between those two was calculated.", "eV": {"r²SCAN+rVV10": 2.99, "HSE06-D3(BJ)": 3.34, "rev-vdW-DF2": 2.93, "RPBE": 2.85}, "agreement": "The slab's 3 methods with dispersion span 0.41 eV, or 14% of r²SCAN+rVV10's value.", "zero_point_term_to_add_eV": {"r²SCAN+rVV10": -0.21}}, {"quantity": "saddle's energy from the gas", "definition": "The energy of the saddle less that of the reactants apart. It's negative where the saddle lies below the gas's level.", "eV": {"r²SCAN+rVV10": 0.16, "HSE06-D3(BJ)": 0.51, "rev-vdW-DF2": 0.27, "RPBE": 1.29}, "agreement": "The slab's 3 methods with dispersion agree on the sign, and span 0.35 eV, or 219% of r²SCAN+rVV10's value. RPBE, without dispersion, has the same sign as r²SCAN+rVV10.", "zero_point_term_to_add_eV": {"r²SCAN+rVV10": -0.11}}, {"quantity": "reverse barrier", "definition": "The energy of the saddle less that of the path's end.", "eV": {"r²SCAN+rVV10": 3.01, "HSE06-D3(BJ)": 3.4, "rev-vdW-DF2": 2.98, "RPBE": 3.04}, "agreement": "The slab's 3 methods with dispersion span 0.42 eV, or 14% of r²SCAN+rVV10's value.", "zero_point_term_to_add_eV": {"r²SCAN+rVV10": -0.11}}, {"quantity": "adsorption energy", "definition": "The energy of the adsorbed complex less that of the reactants apart. It's negative where the gas binds, before it reacts. Only places near the reacting sites were searched.", "eV": {"r²SCAN+rVV10": -2.83, "HSE06-D3(BJ)": -2.83, "rev-vdW-DF2": -2.66, "RPBE": -1.57}, "agreement": "The slab's 3 methods with dispersion agree on the sign, and span 0.17 eV, or 6% of r²SCAN+rVV10's value. RPBE, without dispersion, has the same sign as r²SCAN+rVV10.", "zero_point_term_to_add_eV": {"r²SCAN+rVV10": 0.1}}, {"quantity": "reaction energy", "definition": "The energy of the path's end less that of the reactants apart. It's negative where the step releases energy. The product is the minimum in which this path ends, and may not be the lowest.", "eV": {"r²SCAN+rVV10": -2.85, "HSE06-D3(BJ)": -2.9, "rev-vdW-DF2": -2.71, "RPBE": -1.75}, "agreement": "The slab's 3 methods with dispersion agree on the sign, and span 0.19 eV, or 7% of r²SCAN+rVV10's value. RPBE, without dispersion, has the same sign as r²SCAN+rVV10.", "zero_point_term_to_add_eV": {"r²SCAN+rVV10": 0.0}}], "rate_constants": {"about": "log₁₀ of rates in s⁻¹ over one saddle at one site, by harmonic transition-state theory. Each takes its method's energies, and r²SCAN+rVV10's quantum vibrations of the atoms that the zero-point terms cover, with those under 50 cm⁻¹ raised to that. The spread is that of the methods with dispersion. It isn't the whole error, since tunnelling, other paths, anharmonic motion and the other atoms' entropy are left out. None is given where a barrier is too low for the theory, or from a molecule that the method binds by under 3kT. They haven't been checked against measurements, and aren't rates of growth or etching.", "tables": [{"of": "From the gas over the saddle. It's for a free site and an ideal gas at 1 Torr, and holds while adsorbed molecules mostly desorb again. None is given where they would mostly fill the site.", "rates": [{"celsius": 1100, "log10_per_second": {"r²SCAN+rVV10": 1.5, "HSE06-D3(BJ)": 0.2, "rev-vdW-DF2": 1.1, "RPBE": -2.7}, "spread_in_decades": 1.3}, {"celsius": 1350, "log10_per_second": {"r²SCAN+rVV10": 1.7, "HSE06-D3(BJ)": 0.6, "rev-vdW-DF2": 1.3, "RPBE": -1.8}, "spread_in_decades": 1.1}, {"celsius": 1600, "log10_per_second": {"r²SCAN+rVV10": 1.9, "HSE06-D3(BJ)": 0.9, "rev-vdW-DF2": 1.6, "RPBE": -1.2}, "spread_in_decades": 1.0}]}, {"of": "From the adsorbed complex over the saddle. The molecule can desorb instead, so this doesn't rank gases by how readily they react.", "rates": [{"celsius": 1100, "log10_per_second": {"r²SCAN+rVV10": 4.7, "HSE06-D3(BJ)": 3.4, "rev-vdW-DF2": 4.9, "RPBE": 5.2}, "spread_in_decades": 1.5}, {"celsius": 1350, "log10_per_second": {"r²SCAN+rVV10": 6.4, "HSE06-D3(BJ)": 5.3, "rev-vdW-DF2": 6.6, "RPBE": 6.8}, "spread_in_decades": 1.3}, {"celsius": 1600, "log10_per_second": {"r²SCAN+rVV10": 7.6, "HSE06-D3(BJ)": 6.7, "rev-vdW-DF2": 7.8, "RPBE": 8.0}, "spread_in_decades": 1.1}]}, {"of": "Backwards from the path's end over the saddle.", "rates": [{"celsius": 1100, "log10_per_second": {"r²SCAN+rVV10": 2.7, "HSE06-D3(BJ)": 1.3, "rev-vdW-DF2": 2.8, "RPBE": 2.6}, "spread_in_decades": 1.5}, {"celsius": 1350, "log10_per_second": {"r²SCAN+rVV10": 4.4, "HSE06-D3(BJ)": 3.2, "rev-vdW-DF2": 4.5, "RPBE": 4.3}, "spread_in_decades": 1.3}, {"celsius": 1600, "log10_per_second": {"r²SCAN+rVV10": 5.7, "HSE06-D3(BJ)": 4.6, "rev-vdW-DF2": 5.8, "RPBE": 5.6}, "spread_in_decades": 1.2}]}]}, "notes": ["HSE06-D3(BJ)'s exact exchange is on VASP's coarser grid (PRECFOCK = Fast). "], "states": {"about": "All of these are r²SCAN+rVV10's, unless a key names another method. An atom's number is its place in the cell, and a bonded neighbour is any atom within about 1.3 times the sum of the covalent radii, which at a saddle can be a mere contact. Energies count from the surface before the step, with any arriving gas far away. An imaginary wavenumber is from DFT's curvature along a direction that the optimiser's model gave, so its size is roughly a lower limit. An atom's moment is that within its Voronoi cell. A slab's gap and edges are those of the whole thin slab at its k-points, surface states and underside included, so they aren't the material's own. Those points omit Γ, so they can overstate even the slab's gap, and serve only to compare states. Where a molecule has no bound empty level, its LUMO is a state of its box. The dipole is the whole cell's, and is positive where its positive end is on top. Bader's charges are from VASP's smooth valence density, in basins that critic2 found, and in tests lay up to 0.23 e from those of our DFT code (about 6% of Si's, and 10% of H's). ", "in_order": [{"state": "the surface before the step", "is": "a minimum", "bonded_neighbours_Å": {"Al2": "N6 1.76, N22 1.84, N23 1.84", "N6": "Al2 1.76, Al27 1.83, Al26 1.83"}, "bader_charges_e": {"Al2": 2.33, "N6": -2.32}, "gap_eV": {"r²SCAN+rVV10": 3.42, "HSE06-D3(BJ)": 4.17}, "band_edges_from_the_vacuum_eV": {"r²SCAN+rVV10": {"highest_filled": -5.84, "lowest_empty": -2.42}, "HSE06-D3(BJ)": {"highest_filled": -6.33, "lowest_empty": -2.16}}, "dipole_e_Å": 0.96}, {"state": "the arriving gas", "is": "a molecule of C₂H₈N₂", "lengths_Å": {"N113–N114": 1.43}, "bonded_neighbours_Å": {"N113": "H123 1.02, H124 1.03, N114 1.43", "N114": "N113 1.43, C115 1.45, C119 1.45"}, "bader_charges_e": {"N113": -0.8, "N114": -0.75}, "homo_lumo_gap_eV": {"r²SCAN+rVV10": 5.08, "HSE06-D3(BJ)": 5.55}}, {"state": "the adsorbed complex", "is": "a minimum off the path, the lowest that was found with the gas whole, which may lie at another site", "energy_eV": -2.83, "lengths_Å": {"N113–N114": 1.48, "N113–Al2": 2.05, "N114–Al1": 2.21}, "bonded_neighbours_Å": {"Al1": "N5 1.79, N22 1.85, N21 1.89, N114 2.21", "Al2": "N6 1.79, N22 1.87, N23 1.88, N113 2.05", "N113": "H123 1.02, H124 1.06, N114 1.48, Al2 2.05", "N114": "N113 1.48, C115 1.48, C119 1.48, Al1 2.21"}, "bader_charges_e": {"Al1": 2.38, "Al2": 2.39, "N113": -1.03, "N114": -0.88, "sum over the atoms from the gas": -0.07}, "gap_eV": {"r²SCAN+rVV10": 3.06, "HSE06-D3(BJ)": 3.8}, "dipole_e_Å": 1.79, "other_bonds_since_the_reactants": "Al1–N114 and Al2–N113 formed"}, {"state": "the path's start", "is": "a minimum", "energy_eV": -2.5, "lengths_Å": {"N113–N6": 3.25, "N114–Al2": 2.14, "N113–N114": 1.47}, "other_bonds_since_the_reactants": "Al3–N113 formed"}, {"state": "the saddle", "is": "a saddle", "energy_eV": 0.16, "lengths_Å": {"N113–N6": 2.18, "N114–Al2": 2.05, "N113–N114": 2.15}, "angles_deg": {"N114–N113–N6": 114, "N113–N114–Al2": 54}, "imaginary_wavenumber_per_cm": 320, "bonded_neighbours_Å": {"Al2": "N23 1.91, N113 1.91, N6 1.92, N22 1.93, N114 2.05", "N6": "Al27 1.81, Al26 1.81, Al2 1.92", "N113": "H123 1.02, H124 1.02, Al2 1.91", "N114": "C119 1.44, C115 1.44, Al2 2.05"}, "bader_charges_e": {"Al2": 2.45, "N6": -1.92, "N113": -1.18, "N114": -1.1, "sum over the atoms from the gas": -0.55}, "moments_muB": {"cell": 0.0, "N114": 0.55, "N6": -0.47, "N113": -0.12}, "gap_eV": {"r²SCAN+rVV10": 2.01, "HSE06-D3(BJ)": 2.97}, "dipole_e_Å": 1.46, "other_bonds_since_the_reactants": "Al2–N113 formed"}, {"state": "the path's end", "is": "a minimum", "energy_eV": -2.85, "lengths_Å": {"N113–N6": 1.51, "N114–Al2": 1.81, "N113–N114": 3.39}, "bonded_neighbours_Å": {"Al2": "N114 1.81, N23 1.89, N22 1.90, N6 1.99", "N6": "N113 1.51, Al26 1.90, Al27 1.90, Al2 1.99", "N113": "H123 1.02, H124 1.02, N6 1.51, Al10 2.22", "N114": "C115 1.45, C119 1.45, Al2 1.81"}, "bader_charges_e": {"Al2": 2.41, "N6": -1.54, "N113": -1.04, "N114": -1.48, "sum over the atoms from the gas": -0.94}, "gap_eV": {"r²SCAN+rVV10": 2.55, "HSE06-D3(BJ)": 3.42}, "dipole_e_Å": 1.17, "other_bonds_since_the_reactants": "Al10–N113 formed"}]}, "structures": {"about": "Positions in Å of the reacting groups and the atoms that hold them, with the vacuum along +z. The slab is periodic in its plane, so two bonded atoms may be printed a cell apart. The minima and saddles are r²SCAN+rVV10's.", "the path's start": "Al2 4.70 2.54 13.67; Al3 7.70 2.57 13.65; N6 4.68 4.34 13.73; Al10 4.66 7.55 13.47; N22 3.13 1.85 12.92; N23 6.21 1.85 12.83; Al26 3.13 4.90 12.96; Al27 6.21 4.92 12.91; N113 6.75 2.65 15.57; N114 5.38 2.15 15.67; C115 5.47 0.78 16.22; H116 4.49 0.31 16.16; H117 6.17 0.20 15.63; H118 5.80 0.85 17.27; C119 4.61 3.02 16.59; H120 3.60 2.61 16.67; H121 5.07 3.03 17.58; H122 4.55 4.01 16.15; H123 6.73 3.67 15.41; H124 7.22 2.47 16.47", "the saddle": "Al2 4.66 2.49 13.89; Al3 7.75 2.58 13.51; N6 4.65 4.37 13.52; Al10 4.65 7.50 13.45; N22 3.13 1.86 12.91; N23 6.18 1.85 12.93; Al26 3.05 4.93 12.89; Al27 6.25 4.92 12.88; N113 4.97 3.49 15.50; N114 4.43 1.42 15.63; C115 5.47 0.68 16.29; H116 5.29 -0.40 16.19; H117 6.44 0.87 15.82; H118 5.53 0.93 17.36; C119 3.14 1.25 16.26; H120 2.67 0.30 15.93; H121 3.21 1.25 17.35; H122 2.46 2.06 15.96; H123 4.14 3.90 15.92; H124 5.80 3.88 15.96", "the path's end": "Al2 4.67 2.53 13.88; Al3 7.73 2.57 13.53; N6 4.65 4.51 13.68; Al10 4.66 7.37 13.66; N22 3.16 1.88 12.92; N23 6.16 1.88 12.91; Al26 3.01 4.94 12.82; Al27 6.29 4.94 12.82; N113 4.65 5.48 14.82; N114 4.70 2.20 15.66; C115 5.81 1.51 16.29; H116 5.74 0.42 16.21; H117 6.77 1.80 15.82; H118 5.90 1.78 17.35; C119 3.46 1.90 16.35; H120 3.16 0.84 16.28; H121 3.52 2.15 17.42; H122 2.64 2.51 15.95; H123 3.83 5.28 15.40; H124 5.45 5.25 15.42"}, "notes_on_the_results": {"doubts": ["The single point of the saddle, whose energy is the one used, lies 0.19 eV below the run that made its structure, so the two are probably in different electronic states."]}, "run_times": ["relaxations with the learned potential PET-MAD and D3(BJ) (112 atoms): 27 s on 8 vCPUs (Intel Xeon).", "search for the step's paths with the learned potential PET-MAD and D3(BJ) (124 atoms): 6,117 s on 16 vCPUs (AMD EPYC).", "r²SCAN+rVV10 relaxation in VASP, with the learned potential PET-MAD choosing the steps, 3 runs (112 to 124 atoms): 449 to 875 s each on 32 vCPUs (AMD EPYC, Intel Xeon).", "r²SCAN+rVV10 single point in VASP, after a rough start in RPBE, 6 runs (112 to 124 atoms): 318 to 1,394 s each on 32 vCPUs (AMD EPYC, Intel Xeon).", "r²SCAN+rVV10 relaxation of a molecule in VASP, with the learned potential PET-MAD choosing the steps (12 atoms): 266 s on 8 vCPUs (AMD EPYC).", "r²SCAN+rVV10 single point of a molecule in VASP, after a rough start in RPBE (12 atoms): 103 s on 8 vCPUs (AMD EPYC).", "r²SCAN+rVV10 search for saddles and their ends in VASP, with the learned potential PET-MAD choosing the steps, 2 runs (124 atoms): 18,348 to 86,462 s each on 32 vCPUs (AMD EPYC, Intel Xeon).", "rev-vdW-DF2 single point of a molecule in VASP, after a rough start in RPBE (12 atoms): 57 s on 8 vCPUs (AMD EPYC).", "RPBE single point of a molecule in VASP, after a rough start in RPBE (12 atoms): 34 s on 8 vCPUs (AMD EPYC).", "HSE06-D3(BJ) single point of a molecule in VASP, after a rough start in RPBE (12 atoms): 45 s on 8 vCPUs (AMD EPYC).", "rev-vdW-DF2 single point in VASP, after a rough start in RPBE, 3 runs (112 to 124 atoms): 312 to 488 s each on 16 vCPUs (AMD EPYC, Intel Xeon).", "RPBE single point in VASP, after a rough start in RPBE, 3 runs (112 to 124 atoms): 243 to 391 s each on 16 vCPUs (AMD EPYC, Intel Xeon).", "HSE06-D3(BJ) single point in VASP, after a rough start in RPBE, 4 runs (112 to 124 atoms): 1,238 to 2,543 s each on 32 vCPUs (AMD EPYC, Intel Xeon).", "rev-vdW-DF2 single point in VASP, after a rough start in RPBE (124 atoms): 516 s on 32 vCPUs (Intel Xeon).", "RPBE single point in VASP, after a rough start in RPBE (124 atoms): 392 s on 32 vCPUs (AMD EPYC).", "r²SCAN+rVV10 force constants by finite differences in VASP, 4 runs (112 to 124 atoms): 4,133 to 18,009 s each on 32 vCPUs (AMD EPYC, Intel Xeon).", "r²SCAN+rVV10 force constants by finite differences in VASP (12 atoms): 2,396 s on 8 vCPUs (AMD EPYC)."]}